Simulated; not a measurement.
{"formula": "Rb2PtC2", "space_group": "P-3m1", "property": "elastic stiffness", "method": {"name": "r²SCAN, from the stresses under strains of about 1% with the atoms relaxed, at 0 K", "program": "dft", "known_error": "In our tests of r²SCAN on semiconductors and insulators without moments, the bulk modulus was typically 6% from the measured one (167 crystals), and the shear modulus 4%, mostly too high (57)."}, "notes": ["The constants are the independent ones, in Voigt's notation, with x along a and y in the plane of a and b.", "The first three moduli are a polycrystal's, as Hill's means of Reuss's and Voigt's bounds, and they give the sound speeds and the Debye temperature. The hydrostatic bulk modulus is a single crystal's, in the limit of zero pressure. The minimum conductivity is Cahill's estimate of what vibrations alone would carry in the same solid fully disordered, at high temperature, and isn't the crystal's.", "An elastically stable crystal can still have unstable vibrations.", "The values leave out spin–orbit coupling.", "The remaining notes are on the crystal's structure and ground state.", "In an intermetallic compound, boride, carbide or silicide of a transition metal, the gap in r²SCAN can be too wide as well as too narrow.", "With spin–orbit coupling a gap in r²SCAN is usually too narrow, so it needn't be nearer the real one than the gap without."], "caution": "Some of these results are doubtful; see the notes after them.", "structure": {"cell": {"a": 5.397, "c": 5.207}, "sites": [["Rb", "2d", "1/3", "2/3", 0.281], ["Pt", "1a", 0, 0, 0], ["C", "2c", 0, 0, 0.3784]], "relaxed_in": "r²SCAN", "starting_structure": "a measured one from the Crystallography Open Database"}, "values": {"bulk_modulus_GPa": 40.2, "shear_modulus_GPa": 17.6, "young_modulus_GPa": 46.2, "poisson_ratio": 0.31, "elastically_stable": true, "elastic_constants_GPa": {"C11": 39.4, "C12": 19.3, "C13": 8.9, "C33": 319, "C44": 5.3, "C14": -2.9}, "density_g_per_cm3": 4.93, "hydrostatic_bulk_modulus_GPa": 28.1, "bulk_modulus_bounds_GPa": [28.1, 52.4], "shear_modulus_bounds_GPa": [7.1, 28.2], "universal_anisotropy_index": 16, "bulk_over_shear_modulus": 2.28, "young_moduli_along_x_y_z_GPa": [26.2, 26.2, 316], "linear_compressibilities_along_x_y_z_per_TPa": [16.7, 16.7, 2.2], "longitudinal_sound_speed_km_per_s": 3.6, "transverse_sound_speed_km_per_s": 1.89, "mean_sound_speed_km_per_s": 2.12, "debye_temperature_K": 212, "minimum_lattice_thermal_conductivity_W_per_m_K": 0.46}, "ground_state": {"method": "r²SCAN", "program": "dft", "energy_above_hull_meV_per_atom": 0, "magnetic_order": "none"}, "notes_on_the_results": {"notes": ["The crystal is so anisotropic that its polycrystal's moduli are only a rough guide."]}, "run_times": {"this_property": ["r²SCAN relaxation in a fixed cell for the elastic constants, 4 runs (5 atoms, 162 k-points): from 16 s (3 steps) to 16 s (4 steps) on 4 vCPUs (AMD EPYC), summing to 64 s."]}}